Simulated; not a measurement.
{"formula": "Ga2IrO6", "space_group": "Pnnm", "property": "magnetic moments under pressure", "method": {"name": "r²SCAN, from cells of slightly less and more volume with the shape and atoms relaxed, at 0 K", "program": "dft", "known_error": "In our tests of r²SCAN on three strongly magnetic metals, the net moment's fall with pressure was within 12% of the measured one in two of them, but three times too small in YFe₂, and in 29 crystals whose d ln m/d ln V was 1 or more, another meta-GGA found no magnetic order in half, and typically differed by a factor of two in the rest."}, "notes": ["Those differ slightly, which adds to the error of any difference between the runs, and can by itself fail a check.", "The values leave out spin–orbit coupling.", "The remaining notes are on the crystal's structure and ground state.", "Without a U, r²SCAN can turn an insulating oxide or halide with moments into a metal.", "The magnetic orders were compared without spin–orbit coupling, which is strong on Ir, and can change which is lowest.", "r²SCAN can give a metal moments that are too large, or that the real one lacks, and can choose the wrong order."], "caution": "Some of these results are doubtful; see the notes after them.", "values": {"log_moment_slope_with_log_volume": null, "hydrostatic_bulk_modulus_GPa": null}, "structure": {"cell": {"a": 4.509, "b": 5.14, "c": 8.326}, "sites": [["Ga", "4e", 0, 0, 0.1891], ["Ir", "2c", 0, 0.5, 0], ["O", "4g", 0.2026, 0.1684, 0], ["O", "8h", 0.231, 0.666, 0.1639]], "relaxed_in": "r²SCAN", "starting_structure": "a calculated one from the Alexandria database"}, "ground_state": {"method": "r²SCAN", "program": "dft", "energy_above_hull_meV_per_atom": 118, "magnetic_order": "antiferromagnetic"}, "notes_on_the_results": {"notes": ["Under pressure the energy jumps in a strained cell, as it does where the electrons end in another state, so the numbers that follow may be far off, and don't count as results. With 2% less and more volume (steps of 0.02 in ln V), and the shape and atoms relaxed, in the same magnetic order, the pressure changes by +3.21 and −2.05 GPa, which is a bulk modulus of 131 GPa. Each 1% of volume changes a by 0.75%, b by 0.21% and c by 0.04%. The integral of the spin density's size, which is 0.10 μB per atom, changes by +76.44% when squeezed and by +81.67% when stretched. Those make no single slope, as where the spin state changes. The squeezed side alone gives a d ln m/d ln V of −38.22 and the stretched side 40.84, and neither counts as a result.", "Its elastic constants didn't settle whether the structure is mechanically stable, and these results are for it with its symmetry kept.", "The remaining notes are on the crystal's structure and ground state.", "Spin–orbit coupling takes the ground state's density of states at the Fermi level from 0.37 to 0.27 per eV per atom."]}, "run_times": {"this_property": ["r²SCAN relaxation in a fixed cell, 8 runs (36 atoms, 216 k-points, spin-polarised): from 3.5 min (4 steps) to 9.0 min (11 steps) on 16 vCPUs (AMD EPYC), summing to 53 min.", "r²SCAN relaxation in a fixed cell (36 atoms, 216 k-points, spin-polarised, 5 steps): 13 min on 16 vCPUs (AMD EPYC).", "Together these used 18 vCPU-hours."]}}